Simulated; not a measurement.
{"formula": "Co2Fe3P6TeO24", "space_group": "P1", "property": "electric field gradients and quadrupole couplings", "method": {"name": "r²SCAN+U (U = 2.3 eV on Co and 2.5 eV on Fe)", "program": "dft", "known_error": "In our tests on 74 crystals, none a known magnet or with a U, 83 quadrupole couplings lay typically 10% from the measured ones, but small ones can be far off, and in four salts with nearly degenerate d orbitals Fe's Mössbauer splittings were mostly 1.6 to 3 times too large."}, "notes": ["The gradients are for atoms at rest. Vzz is the tensor's principal value of largest size. A coupling is the size of eQVzz/h, for the isotope's tabulated quadrupole moment Q (Stone, IAEA, INDC(NDS)-0833, 2021). A site's number counts its element's sites in the structure's order.", "Spin–orbit coupling is left out, which can move the gradients at and beside Te. In our tests it moved some heavy elements' by next to nothing, and Bi's in Bi₂Se₃ by over half.", "The gradients are those of the magnetic state, whose order, uneven filling of the orbitals or slight distortion can give a site a gradient or an asymmetry that the structure's symmetry forbids. Where it makes a site's atoms differ, the largest is given. An NQR line leaves out the hyperfine field of that order, which would split it.", "The remaining notes are on the crystal's structure and ground state.", "In our tests on oxides, the gap in r²SCAN with a U missed measured ones by 0.5 eV on average, and was about as often too wide as too narrow.", "r²SCAN+U can choose the wrong magnetic order, or give one to a crystal that really has none.", "With a U, an order of the d orbitals can distort a crystal far more than it really does."], "caution": "Some of these results are doubtful; see the notes after them.", "values": {"sites": {"Co1": {"Vzz_1e21_V_per_m2": -7.51, "asymmetry": 0.86, "Vzz_axis": "at 57° to its shortest bond (to O)", "isotope": "59Co", "quadrupole_coupling_size_MHz": 76.2, "highest_NQR_line_MHz": 15.1}, "Co2": {"Vzz_1e21_V_per_m2": -7.35, "asymmetry": 0.97, "Vzz_axis": "at 60° to its shortest bond (to O)", "isotope": "59Co", "quadrupole_coupling_size_MHz": 74.6, "highest_NQR_line_MHz": 14.4}, "Fe1": {"Vzz_1e21_V_per_m2": 0.96, "asymmetry": 0.33}, "Fe2": {"Vzz_1e21_V_per_m2": 1.87, "asymmetry": 0.14}, "Fe3": {"Vzz_1e21_V_per_m2": 0.37, "asymmetry": 0.82}, "P1": {"Vzz_1e21_V_per_m2": 2.85, "asymmetry": 0.61}, "P2": {"Vzz_1e21_V_per_m2": 4.23, "asymmetry": 0.23}, "P3": {"Vzz_1e21_V_per_m2": 2.84, "asymmetry": 0.64}, "P4": {"Vzz_1e21_V_per_m2": 4.17, "asymmetry": 0.24}, "P5": {"Vzz_1e21_V_per_m2": 2.95, "asymmetry": 0.53}, "P6": {"Vzz_1e21_V_per_m2": 4.17, "asymmetry": 0.23}, "Te": {"Vzz_1e21_V_per_m2": -6.13, "asymmetry": 0.08}, "O1": {"Vzz_1e21_V_per_m2": 9.24, "asymmetry": 0.82, "isotope": "17O", "quadrupole_coupling_size_MHz": 5.72, "highest_NQR_line_MHz": 1.56}, "O2": {"Vzz_1e21_V_per_m2": 9.58, "asymmetry": 0.67, "isotope": "17O", "quadrupole_coupling_size_MHz": 5.93, "highest_NQR_line_MHz": 1.66}, "O3": {"Vzz_1e21_V_per_m2": 10.1, "asymmetry": 0.17, "isotope": "17O", "quadrupole_coupling_size_MHz": 6.26, "highest_NQR_line_MHz": 1.87}, "O4": {"Vzz_1e21_V_per_m2": 10.2, "asymmetry": 0.14, "isotope": "17O", "quadrupole_coupling_size_MHz": 6.28, "highest_NQR_line_MHz": 1.88}, "O5": {"Vzz_1e21_V_per_m2": 9.77, "asymmetry": 0.72, "isotope": "17O", "quadrupole_coupling_size_MHz": 6.05, "highest_NQR_line_MHz": 1.68}, "O6": {"Vzz_1e21_V_per_m2": 9.25, "asymmetry": 0.82, "isotope": "17O", "quadrupole_coupling_size_MHz": 5.72, "highest_NQR_line_MHz": 1.56}, "O7": {"Vzz_1e21_V_per_m2": 10.1, "asymmetry": 0.16, "isotope": "17O", "quadrupole_coupling_size_MHz": 6.26, "highest_NQR_line_MHz": 1.87}, "O8": {"Vzz_1e21_V_per_m2": 10.2, "asymmetry": 0.14, "isotope": "17O", "quadrupole_coupling_size_MHz": 6.3, "highest_NQR_line_MHz": 1.88}, "O9": {"Vzz_1e21_V_per_m2": -12.5, "asymmetry": 0.88, "isotope": "17O", "quadrupole_coupling_size_MHz": 7.71, "highest_NQR_line_MHz": 2.08}, "O10": {"Vzz_1e21_V_per_m2": 9.78, "asymmetry": 0.72, "isotope": "17O", "quadrupole_coupling_size_MHz": 6.05, "highest_NQR_line_MHz": 1.68}, "O11": {"Vzz_1e21_V_per_m2": 12.3, "asymmetry": 0.53, "isotope": "17O", "quadrupole_coupling_size_MHz": 7.59, "highest_NQR_line_MHz": 2.17}, "O12": {"Vzz_1e21_V_per_m2": 10.2, "asymmetry": 0.16, "isotope": "17O", "quadrupole_coupling_size_MHz": 6.29, "highest_NQR_line_MHz": 1.88}, "O13": {"Vzz_1e21_V_per_m2": -12.3, "asymmetry": 0.9, "isotope": "17O", "quadrupole_coupling_size_MHz": 7.59, "highest_NQR_line_MHz": 2.04}, "O14": {"Vzz_1e21_V_per_m2": 9.85, "asymmetry": 0.76, "isotope": "17O", "quadrupole_coupling_size_MHz": 6.1, "highest_NQR_line_MHz": 1.68}, "O15": {"Vzz_1e21_V_per_m2": 10.4, "asymmetry": 0.16, "isotope": "17O", "quadrupole_coupling_size_MHz": 6.45, "highest_NQR_line_MHz": 1.93}, "O16": {"Vzz_1e21_V_per_m2": 12.2, "asymmetry": 0.56, "isotope": "17O", "quadrupole_coupling_size_MHz": 7.53, "highest_NQR_line_MHz": 2.14}, "O17": {"Vzz_1e21_V_per_m2": 9.55, "asymmetry": 0.64, "isotope": "17O", "quadrupole_coupling_size_MHz": 5.91, "highest_NQR_line_MHz": 1.66}, "O18": {"Vzz_1e21_V_per_m2": -12.3, "asymmetry": 0.89, "isotope": "17O", "quadrupole_coupling_size_MHz": 7.6, "highest_NQR_line_MHz": 2.04}, "O19": {"Vzz_1e21_V_per_m2": 10.4, "asymmetry": 0.16, "isotope": "17O", "quadrupole_coupling_size_MHz": 6.47, "highest_NQR_line_MHz": 1.93}, "O20": {"Vzz_1e21_V_per_m2": 12.1, "asymmetry": 0.57, "isotope": "17O", "quadrupole_coupling_size_MHz": 7.48, "highest_NQR_line_MHz": 2.13}, "O21": {"Vzz_1e21_V_per_m2": 9.31, "asymmetry": 0.86, "isotope": "17O", "quadrupole_coupling_size_MHz": 5.76, "highest_NQR_line_MHz": 1.56}, "O22": {"Vzz_1e21_V_per_m2": 9.55, "asymmetry": 0.65, "isotope": "17O", "quadrupole_coupling_size_MHz": 5.91, "highest_NQR_line_MHz": 1.66}, "O23": {"Vzz_1e21_V_per_m2": 10.5, "asymmetry": 0.15, "isotope": "17O", "quadrupole_coupling_size_MHz": 6.47, "highest_NQR_line_MHz": 1.93}, "O24": {"Vzz_1e21_V_per_m2": 10.2, "asymmetry": 0.13, "isotope": "17O", "quadrupole_coupling_size_MHz": 6.32, "highest_NQR_line_MHz": 1.89}}}, "structure": {"cell": {"a": 8.452, "b": 8.47, "c": 8.471, "alpha": 61.25, "beta": 61.28, "gamma": 61.28}, "sites": [["Co", "1a", 0, 0, 0], ["Co", "1a", 0.4941, 0.496, 0.4991], ["Fe", "1a", 0.1462, 0.1459, 0.1457], ["Fe", "1a", 0.3566, 0.3551, 0.3546], ["Fe", "1a", 0.8542, 0.8534, 0.8538], ["P", "1a", 0.0533, 0.7534, 0.4428], ["P", "1a", 0.2463, 0.5487, 0.9585], ["P", "1a", 0.4442, 0.0536, 0.753], ["P", "1a", 0.5493, 0.9578, 0.2466], ["P", "1a", 0.7532, 0.4432, 0.0538], ["P", "1a", 0.9598, 0.2456, 0.5492], ["Te", "1a", 0.6471, 0.645, 0.6463], ["O", "1a", 0.0757, 0.907, 0.2465], ["O", "1a", 0.0933, 0.7452, 0.93], ["O", "1a", 0.1124, 0.3151, 0.5126], ["O", "1a", 0.1905, 0.3888, 0.9906], ["O", "1a", 0.2429, 0.5889, 0.4454], ["O", "1a", 0.2467, 0.077, 0.9053], ["O", "1a", 0.3144, 0.512, 0.112], ["O", "1a", 0.3898, 0.9906, 0.1893], ["O", "1a", 0.4165, 0.5589, 0.7565], ["O", "1a", 0.4476, 0.2419, 0.5871], ["O", "1a", 0.4601, 0.9006, 0.6876], ["O", "1a", 0.5117, 0.1111, 0.3151], ["O", "1a", 0.5585, 0.7556, 0.4165], ["O", "1a", 0.5876, 0.446, 0.2418], ["O", "1a", 0.6056, 0.988, 0.8234], ["O", "1a", 0.6882, 0.4567, 0.9014], ["O", "1a", 0.7468, 0.9296, 0.0941], ["O", "1a", 0.7564, 0.4142, 0.56], ["O", "1a", 0.822, 0.6061, 0.9862], ["O", "1a", 0.9024, 0.6864, 0.4561], ["O", "1a", 0.907, 0.2471, 0.0769], ["O", "1a", 0.9328, 0.0918, 0.7457], ["O", "1a", 0.9843, 0.8225, 0.6056], ["O", "1a", 0.9936, 0.189, 0.3893]], "relaxed_in": "r²SCAN+U (U = 2.3 eV on Co and 2.5 eV on Fe)", "starting_structure": "a calculated one from the Materials Project"}, "ground_state": {"method": "r²SCAN+U", "program": "dft", "energy_above_hull_meV_per_atom": 45, "magnetic_order": "ferrimagnetic", "kind_of_order_is_decided_in_this_method": false}, "notes_on_the_results": {"notes": ["By Löwdin's projections, Co1's d orbitals hold 7.17 electrons, and dxy + dx²−y² − (dxz + dyz)/2 − dz² is −0.20, with z along the axis of Vzz; Co2's d orbitals hold 7.18 electrons, and dxy + dx²−y² − (dxz + dyz)/2 − dz² is −0.23, with z along the axis of Vzz. These counts move charge from anions to cations, so they compare only between sites with like neighbours, and to about 0.03 electron. A positive imbalance makes Vzz more positive, but uneven p orbitals, which aren't counted, often outweigh it.", "Where the asymmetry is near 1, Vzz's sign and axis say little.", "The remaining notes are on the crystal's structure and ground state.", "The crystal's structure is within 0.1 Å of space group R3.", "The crystal's relaxation began in space group R3 with 36 atoms in the primitive cell, and didn't keep that symmetry.", "The magnetic order is undecided, since the lowest states are too close to rank with confidence.", "The electrons with a U may settle in several states, and this is the lowest that a search found in this cell."]}, "run_times": {"this_property": ["r²SCAN+U single point with electric field gradients (36 atoms, 144 k-points, spin-polarised): 4.8 min on 16 vCPUs (AMD EPYC).", "r²SCAN+U single point (36 atoms, 144 k-points, spin-polarised): 5.9 min on 16 vCPUs (AMD EPYC).", "Together these used 2.8 vCPU-hours."]}}